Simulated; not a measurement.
{"formula": "Nb4GaB2P", "space_group": "P-6m2", "property": "relaxed structure and formation energy", "method": {"name": "r²SCAN", "program": "dft", "known_error": "On alloys and other crystals with few anions or none in our tests, it missed measured formation enthalpies by 0.05 eV per atom and volumes by 1.5% on average. Its competing phases and elements may have used any of our builds. Put on one zero, their energies agreed within 0.13 meV per atom in nine of ten, but about one magnetic run in fifty ended in another state."}, "notes": ["A learned potential took the relaxation's first steps, and DFT finished it. No distortion of lower symmetry was looked for, except any that an order of spins or orbitals brings, so the crystal may be unstable against one.", "The hull is built from a list of measured and predicted phases of these elements, in the same method. Most of those were relaxed by a learned potential and then loosely by DFT, which in a few left the potential's cell as it was.", "In our tests the cohesive energies of 22 transition metals missed by 0.4 eV per atom on average, and a compound carries its elements' errors in proportion.", "The states at the Fermi level are averaged over about 0.1 eV.", "A label such as Nb1 counts that element's sites, in the structure's order.", "Our list of phases has no other structure of this formula, so none was compared."], "structure": {"cell": {"a": 3.289, "c": 12.527}, "sites": [["Nb", "2g", 0, 0, 0.3647], ["Nb", "2h", "1/3", "2/3", 0.1662], ["Ga", "1a", 0, 0, 0], ["B", "2i", "2/3", "1/3", 0.2619], ["P", "1d", "1/3", "2/3", 0.5]], "relaxed_in": "r²SCAN", "before_relaxation": {"source": "a calculated one from the Open Quantum Materials Database", "space_group": "P-6m2", "cell": {"a": 3.293, "c": 12.62}, "sites": [["Nb", "2g", 0, 0, 0.3649], ["Nb", "2h", "1/3", "2/3", 0.1665], ["Ga", "1a", 0, 0, 0], ["B", "2i", "2/3", "1/3", 0.262], ["P", "1d", "1/3", "2/3", 0.5]]}}, "values": {"formation_energy_eV_per_atom": -0.739, "energy_above_hull_meV_per_atom": 73, "cohesive_energy_eV_per_atom": 6.28, "band_gap_eV": 0.0, "states_at_fermi_level_per_eV_per_atom": 0.2, "unenhanced_sommerfeld_coefficient_mJ_per_K2_per_mol_of_atoms": 0.48, "density_g_per_cm3": 6.99, "volume_Å3_per_atom": 14.67, "magnetic_order": "none", "dimensions_of_bonding": 3, "is_polar": false, "nearest_neighbours_Å": {"Nb–B": 2.25, "Nb–P": 2.55, "Nb–Ga": 2.82}, "neighbours": {"Nb1": "3 B at 2.29 Å, 3 P at 2.55 Å and 10 Nb (3 at 3.13, 6 at 3.29 and 1 at 3.39 Å) [NbB₃P₃ octahedron, angles 81 to 94°]", "Nb2": "3 B at 2.25 Å, 3 Ga at 2.82 Å and 9 Nb (3 at 3.13 and 6 at 3.29 Å)", "Ga": "6 Nb at 2.82 Å and 6 Ga at 3.29 Å [distorted anticuboctahedron]", "B": "6 Nb (3 at 2.25 and 3 at 2.29 Å)", "P": "6 Nb at 2.55 Å"}, "lowest_mixture_of_other_formulas": [{"formula": "NbB", "space_group": "Cmcm", "share_of_atoms": 0.446, "formation_energy_eV_per_atom": -0.851, "structure_is_from": "the Materials Project"}, {"formula": "NbP", "space_group": "I4_1md", "share_of_atoms": 0.25, "formation_energy_eV_per_atom": -1.107, "structure_is_from": "the Materials Project"}, {"formula": "Nb5Ga3B", "space_group": "P6_3/mcm", "share_of_atoms": 0.243, "formation_energy_eV_per_atom": -0.551, "structure_is_by_analogy": true}, {"formula": "Nb5Ga13", "space_group": "Cmmm", "share_of_atoms": 0.061, "formation_energy_eV_per_atom": -0.363, "structure_is_from": "the Materials Project"}], "energy_above_that_mixture_meV_per_atom": 73}, "notes_on_the_results": {"notes": ["Through its 3 P, Nb1 shares a face with 1 Nb, and corners with 12 Nb (Nb–P–Nb 81 to 136°). That count leaves out Ga and B.", "The formation energy is relative to bcc Nb, α-Ga, α-rhombohedral B and black P (measured enthalpies usually start from red P or else from white P, which lies higher).", "No lower state came from starting with parallel spins.", "It has no gap, as the valence and conduction bands overlap, by at least 0.42 eV."]}, "run_times": {"relaxation_and_ground_state": ["The learned potential PET-MAD, first guess at the structure, which DFT may not use (8 atoms): 11 s on 4 vCPUs (AMD EPYC).", "r²SCAN single point, 5 runs (8 atoms): from 7 s (363 k-points, light settings) to 19 s (900 k-points) on 4 vCPUs, summing to 55 s.", "r²SCAN relaxation (8 atoms, 363 k-points, 6 steps): 20 s on 4 vCPUs (Intel Xeon).", "r²SCAN single point with band energies, 3 runs (8 atoms, 576 k-points): from 12 s (bands at 18 k-points) to 28 s (bands at 184 k-points) on 4 vCPUs, summing to 53 s.", "r²SCAN single point with band energies (8 atoms, 576 k-points, bands at 502 k-points): 17 s on 16 vCPUs (AMD EPYC).", "Together these used 14 vCPU-minutes."]}}